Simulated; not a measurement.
{"formula": "Ba2SrTeO6", "space_group": "R-3", "property": "Bader charges", "method": {"name": "r²SCAN, with Bader's analysis of the density", "program": "our DFT code", "known_error": "In our tests on over 100 crystals, our DFT code's and VASP's mean charges of an element differed by 0.01 e in the median, and by about 0.3 e at most, in perchlorates, where our DFT code's match a calculation with all the electrons."}, "notes": ["A Bader charge is not an oxidation state: in a salt it's usually smaller, and in an alloy it also counts how the atoms share the space.", "Our own script averages the atoms' charges, and gives any maximum of the density on a bond between two like atoms of a non-metal or metalloid to those atoms.", "The values leave out spin–orbit coupling.", "The remaining notes are on the crystal's structure and ground state.", "The gap in r²SCAN is typically 20 to 30% too narrow, by our tests."], "structure": {"cell": {"a": 6.113, "c": 14.745}, "sites": [["Ba", "6c", 0, 0, 0.2516], ["Sr", "3a", 0, 0, 0], ["Te", "3b", 0, 0, 0.5], ["O", "18f", 0.0399, 0.4721, 0.2422]], "relaxed_in": "r²SCAN", "starting_structure": "a calculated one from the Materials Project"}, "values": {"mean_charges_e": {"Ba": 1.6, "Sr": 1.6, "Te": 3.41, "O": -1.37}, "mean_basin_volumes_Å3": {"Ba": 24.0, "Sr": 15.2, "Te": 8.3, "O": 14.6}}, "ground_state": {"method": "r²SCAN", "program": "our DFT code", "energy_above_hull_meV_per_atom": 0, "magnetic_order": "none"}, "run_times": {"this_property": ["Our DFT code, r²SCAN single point with Bader charges (10 atoms, 6×6×6 k-mesh): 7 s on 4 vCPUs (AMD EPYC)."]}}